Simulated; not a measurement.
{"formula": "Sc6NiGa3", "space_group": "P2_1/m", "property": "relaxed structure and formation energy", "method": {"name": "r²SCAN", "program": "dft", "known_error": "On alloys and other crystals with few anions or none in our tests, it missed measured formation enthalpies by 0.05 eV per atom and volumes by 1.5% on average. Its competing phases and elements may have used any of our builds. Put on one zero, their energies agreed within 0.13 meV per atom in nine of ten, but about one magnetic run in fifty ended in another state."}, "notes": ["A learned potential took the relaxation's first steps, and DFT finished it. No distortion of lower symmetry was looked for, except any that an order of spins or orbitals brings, so the crystal may be unstable against one.", "The hull is built from a list of measured and predicted phases of these elements, in the same method. Most of those were relaxed by a learned potential and then loosely by DFT, which in a few left the potential's cell as it was.", "In our tests the cohesive energies of 22 transition metals missed by 0.4 eV per atom on average, and a compound carries its elements' errors in proportion.", "The states at the Fermi level are averaged over about 0.1 eV.", "A label such as Sc1 counts that element's sites, in the structure's order.", "The formation energy is relative to hcp Sc (ferromagnetic in r²SCAN, unlike the real metal; the moments lower that metal by about 40 meV per Sc atom), ferromagnetic fcc Ni and α-Ga.", "Our list of phases has no other structure of this formula, so none was compared."], "structure": {"cell": {"a": 8.745, "b": 4.615, "c": 10.258, "beta": 109.89}, "sites": [["Sc", "2e", 0.0355, 0.25, 0.406], ["Sc", "2e", 0.2444, 0.25, 0.0134], ["Sc", "2e", 0.3765, 0.25, 0.3448], ["Sc", "2e", 0.391, 0.25, 0.6455], ["Sc", "2e", 0.6206, 0.25, 0.1448], ["Sc", "2e", 0.8504, 0.25, 0.8131], ["Ni", "2e", 0.6029, 0.25, 0.8828], ["Ga", "2e", 0.1291, 0.25, 0.7256], ["Ga", "2e", 0.7181, 0.25, 0.5151], ["Ga", "2e", 0.9522, 0.25, 0.1101]], "relaxed_in": "r²SCAN", "before_relaxation": {"source": "a calculated one from the Alexandria database", "space_group": "P2_1/m", "cell": {"a": 8.689, "b": 4.664, "c": 10.388, "beta": 110.55}, "sites": [["Sc", "2e", 0.0356, 0.25, 0.4073], ["Sc", "2e", 0.2465, 0.25, 0.0128], ["Sc", "2e", 0.3754, 0.25, 0.3469], ["Sc", "2e", 0.3896, 0.25, 0.6438], ["Sc", "2e", 0.6257, 0.25, 0.1513], ["Sc", "2e", 0.846, 0.25, 0.8163], ["Ni", "2e", 0.5953, 0.25, 0.8874], ["Ga", "2e", 0.1257, 0.25, 0.7244], ["Ga", "2e", 0.7235, 0.25, 0.5179], ["Ga", "2e", 0.9568, 0.25, 0.1131]]}}, "values": {"formation_energy_eV_per_atom": -0.488, "energy_above_hull_meV_per_atom": 98, "cohesive_energy_eV_per_atom": 4.22, "band_gap_eV": 0.0, "states_at_fermi_level_per_eV_per_atom": 0.68, "unenhanced_sommerfeld_coefficient_mJ_per_K2_per_mol_of_atoms": 1.61, "density_g_per_cm3": 4.59, "volume_Å3_per_atom": 19.47, "magnetic_order": "none", "dimensions_of_bonding": 3, "is_polar": false, "nearest_neighbours_Å": {"Sc–Ni": 2.5, "Sc–Ga": 2.68}, "neighbours": {"Sc1": "7 Ga at 2.81 to 3.33 Å and 6 Sc at 3.20 to 3.59 Å", "Sc2": "2 Ni at 2.70 Å, 4 Ga (1 at 2.78, 2 at 2.90 and 1 at 3.04 Å) and 7 Sc at 3.10 to 3.36 Å", "Sc3": "3 Ga (1 at 2.90 and 2 at 2.98 Å), 8 Sc at 3.04 to 3.43 Å and 2 Ni at 3.33 Å", "Sc4": "1 Ni at 2.51 Å, 4 Ga (1 at 2.68, 2 at 2.81 and 1 at 3.55 Å) and 6 Sc at 3.04 to 3.24 Å", "Sc5": "3 Ni (1 at 2.64 and 2 at 2.97 Å), 4 Ga (1 at 3.04, 2 at 3.15 and 1 at 3.60 Å) and 6 Sc at 3.10 to 3.43 Å", "Sc6": "1 Ni at 2.50 Å, 5 Ga (2 at 2.83, 2 at 2.87 and 1 at 2.88 Å) and 7 Sc at 3.11 to 3.59 Å", "Ni": "9 Sc at 2.50 to 3.33 Å and 1 Ga at 3.15 Å", "Ga1": "8 Sc at 2.68 to 3.15 Å and 2 Ga at 3.08 Å", "Ga2": "11 Sc at 2.81 to 3.60 Å and 1 Ga at 3.51 Å", "Ga3": "8 Sc at 2.83 to 3.04 Å, 2 Ga at 3.08 Å and 1 Ni at 3.15 Å"}, "lowest_mixture_of_other_formulas": [{"formula": "Sc3Ga2", "space_group": "I4/mcm", "share_of_atoms": 0.6, "formation_energy_eV_per_atom": -0.643, "structure_is_from": "the Materials Project"}, {"formula": "Sc8NiGa3", "space_group": "P6_3mc", "share_of_atoms": 0.24, "formation_energy_eV_per_atom": -0.524, "structure_is_by_analogy": true}, {"formula": "ScNi", "space_group": "Pm-3m", "share_of_atoms": 0.16, "formation_energy_eV_per_atom": -0.466, "structure_is_from": "the Materials Project"}], "energy_above_that_mixture_meV_per_atom": 98}, "notes_on_the_results": {"notes": ["No lower state came from starting with parallel or opposed spins. The first, coarse run had moments, which died in the relaxation."]}, "run_times": {"relaxation_and_ground_state": ["The learned potential PET-OMat, first guess at the structure, which DFT may not use (20 atoms): 10 s on 4 vCPUs (AMD EPYC).", "r²SCAN single point (20 atoms, 30 k-points, spin-polarised): 2.3 min on 4 vCPUs (Intel Xeon).", "r²SCAN single point, 11 runs: from 15 s (20 atoms, 100 k-points, light settings) to 2.0 min (40 atoms, 50 k-points, spin-polarised, light settings) on 16 vCPUs, summing to 8.9 min.", "r²SCAN relaxation, 2 runs (20 atoms, 96 k-points, spin-polarised, 7 steps): 2.0 to 2.2 min each on 16 vCPUs (Intel Xeon).", "r²SCAN single point with band energies (20 atoms, 120 k-points, bands at 191 k-points): 41 s on 16 vCPUs (Intel Xeon).", "Together these used 3.8 vCPU-hours."]}}